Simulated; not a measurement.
{"property": "core-level binding energies and their shifts (XPS)", "surface": "bare MgO(100)", "species": "Sn(NMe2)4 (tetrakis(dimethylamido)tin), adsorbed whole. 3 of its N are each bonded to 1 Mg of the surface; its Sn is bonded to 1 O of the surface.", "structure_from": "r²SCAN+rVV10 in our DFT code relaxed it, after a search with a learned potential. It's the lowest structure found in which the adsorbate stays whole, and its reactions, which may lead lower, weren't searched for. In that functional it lies at -1.83 eV from the clean slab and the free adsorbate.", "series": ["Core levels after adsorption of the compounds M(NMe2)4 on bare MgO(100), changing the central atom M", "Core levels after adsorption of Sn(NMe2)4 on bare oxides, changing the oxide"], "slab": "The slab was cut from the bulk crystal, with 3 planes, of which the lowest is held. Its back is bare and relaxed. Here its cell has 48 Mg, 48 O, Sn, 8 C, 4 N and 24 H in all, on 1.41 nm², which makes 0.71 of the added species per nm².", "definition": "A binding energy is the energy that takes one electron out of that atom's core shell, with the other electrons relaxed and the nuclei held, as in the main line of an X-ray photoelectron spectrum (XPS). It counts from the clean face's vacuum level, with the substrate's own lines held where they are on the clean face, as spectra are aligned in practice. A measured spectrum counts from the sample's Fermi level, and so lies several eV lower, so it's the distances between the lines here, the substrate's included, that compare with one. A shift is this line less the other, so that a positive one is a higher binding energy. Its initial-state part is the change in the depth of the shell's Kohn–Sham level without a hole, and its final-state part is the rest, which is negative where the hole is better screened. Satellites, multiplets and vibrations are left out.", "method": "Plane-wave PAW DFT in VASP 6.6.1, in r²SCAN, HSE06 and PBEsol, all on that one structure, with a cutoff of 450 eV, real-space projectors, Gaussian smearing of 0.05 eV, the Γ point, and the Coulomb kernel cut off across the vacuum. The PAW files are Mg_GW, O, Sn_d, C, N_GW and H. Each energy is the difference of two self-consistent total energies, with and without the hole (ΔSCF). The hole is spherical and has no spin, and the rest of the core is frozen. The runs have no spin. The electron leaves the slab. Our own classical correction turns the thin slab, with a hole in every cell, into a thick solid with one hole. It treats the hole as a charge in a layered dielectric (after Komsa and Pasquarello, Phys. Rev. Lett. 110, 095505, 2013), whose permittivity is the slab's own answer to a field in r²SCAN. With a hole the bands' fillings are held, with few or no empty bands, so VASP's warnings of too few bands and of their order are expected. The energy is minimised until a step gains under 3 meV, or for at most 16 steps (twice, if those still gain over 30), in PBEsol from the ground state's orbitals, and then in each other functional from the last one's. That aims at the state which grows out of the ground state, though where the hole pulls an empty level down, electrons can drift into it. Charges are Bader's, from critic2, and count the hole's own. They're only a rough guide to a shift, since a hole makes its atom's basin swell, and the border between two atoms of one element moves easily. So a species' gain of Bader electrons overstates what the hole draws from the slab, most of all where its atom is bonded to the surface. A bond here is a distance within about 0.4 Å of the sum of two covalent radii.", "scale": "The calculation gives only differences, so each functional is made to match one measured line of each element, which no shift depends on: Sn 3d5/2 at 484.9 eV from the Fermi level in white tin (as given by the X-Ray Data Booklet), with HSE06 made to match r²SCAN on SnMe4 gas instead; N 1s at 405.52 eV in NH3 gas (as given by Jana and Herbert, 2023); C 1s at 290.84 eV in CH4 gas (as given by Wang and Chong, 2025); Mg 2p3/2 at 49.5 eV from the Fermi level in magnesium (as given by the X-Ray Data Booklet), with HSE06 made to match r²SCAN on MgCp2 gas instead; O 1s at 539.9 eV in H2O gas (as given by Ozaki et al., 2016). ", "known_errors": "Our lab check was on OH, water and small molecules on oxides, half of them on TiO₂. r²SCAN missed 14 measured shifts between two lines of one element in one sample by 0.30 eV on average, or 11% of their mean size (HSE06 by 0.31 eV and PBEsol by 0.29 eV), and by 1.1 at most, and had the right sign in 14 of the 14 of 0.2 eV or more. It missed 4 distances between lines of unlike elements by 0.34 eV on average, or 0.16% (HSE06 by 0.26 eV and PBEsol by 0.53 eV), and by 0.5 at most. That met our own marks. It had no case like this one, with such a species on this sort of substrate, so these values' errors may be larger. The scale of Sn and Mg is set in a metallic crystal, and carries over to other materials less well. On such scales r²SCAN's binding energies of gases were off from measurements by -0.1 to +0.1 eV for Sn, -1.2 to -0.3 eV for Ti, -1.1 to -0.3 eV for Cr, +0.3 to +0.4 eV for Fe and +0.2 to +0.9 eV for Co (at most 0.3%), and no other element was tested. A distance between such a line and another element's has that error too, and shifts between like compounds should be surer. On the molecules by which we chose the PAW files, r²SCAN's shifts differed on average from those of all-electron PySCF, whose whole core relaxes, by 0.03 eV for Sn (1%; 5 molecules; 0.17 eV in the final-state part alone), 0.04 eV for N (1%; 8 molecules; 0.02 eV in the final-state part alone), 0.05 eV for C (1%; 10 molecules; 0.03 eV in the final-state part alone), 0.29 eV for Mg (12%; 4 molecules; 0.07 eV in the final-state part alone) and 0.03 eV for O (2%; 8 molecules; 0.05 eV in the final-state part alone). In tests on a few insulators and semiconductors, a line moved by 0.03 eV on average and 0.16 at most with the holes twice as far apart, at the same coverage (21 holes, in PBEsol); by 0.03 eV on average and 0.10 at most with a thicker slab (9 holes, in PBEsol); by 0.01 eV on average and 0.08 at most with a finer k-mesh (15 holes, in PBEsol); by 0.03 eV on average and 0.13 at most with a cutoff of 600 eV and exact projectors (9 holes, in r²SCAN). Between our thin slabs of one compound, the distance of the substrate's own lines from each other varies by up to about 0.4 eV (0.7 in SrTiO₃). No shift of a surface species from a free molecule was checked against measurements, and such a one also has the error of the face's vacuum level. The lines are for this coverage, and include the field of the species in the other cells. In three PBEsol tests outside metals, a quarter of the coverage moved a line by 0.14 to 0.37 eV, or 14 to 27% of the species' change to the vacuum level. A line also depends on its structure: bonds 0.02 Å shorter moved one molecule's Hf 4f by 0.22 eV.", "substrate": {"about": "Its own lines are of a hole on one atom near the clean slab's middle, which is only 2 Å under its outermost atoms, moved by their initial-state shifts to the mean of that element's atoms there.", "binding_energy_eV": {"Mg 2p3/2": {"r²SCAN": 53.14, "HSE06": 53.14, "PBEsol": 53.01}, "O 1s": {"r²SCAN": 533.87, "HSE06": 533.69, "PBEsol": 534.04}}, "electronic_permittivity_in_the_slab's_middle_in_r²SCAN": 3.1, "change_of_the_vacuum_level_from_the_clean_face's_in_r²SCAN_eV": -0.07}, "lines": [{"line": "Sn 3d5/2", "atom": "Sn1", "which_is": "Sn in Sn(NMe2)4, bonded to 4 N, and to O of the surface", "atoms_like_it_with_itself": 1, "bond_lengths_ang": {"N": [2.1, 2.11, 2.15, 2.15], "surface O": [2.25]}, "height_over_the_clean_face's_outermost_heavy_atom_ang": 2.6, "binding_energy_eV": {"r²SCAN": 490.97, "HSE06": 491.08, "PBEsol": 490.76}, "shifts": [{"from": "free Sn(NMe2)4's Sn bonded to 4 N", "eV": {"r²SCAN": -0.5, "HSE06": -0.51, "PBEsol": -0.57}, "initial-state_part_in_r²SCAN_eV": 0.4, "final-state_part_in_r²SCAN_eV": -0.9}], "in_r²SCAN": {"bader_charge_without_and_with_the_hole_e": [2.12, 2.29], "species'_gain_of_bader_electrons_with_the_hole": 0.21, "correction_for_the_hole's_images_already_included_eV": 2.3}}, {"line": "N 1s", "atom": "N2", "which_is": "N in Sn(NMe2)4, bonded to 2 C and Sn, and to Mg of the surface", "atoms_like_it_with_itself": 3, "bond_lengths_ang": {"C": [1.46, 1.47], "Sn": [2.15], "surface Mg": [2.27]}, "height_over_the_clean_face's_outermost_heavy_atom_ang": 2.4, "binding_energy_eV": {"r²SCAN": 402.77, "HSE06": 402.82, "PBEsol": 402.9}, "shifts": [{"from": "free Sn(NMe2)4's N bonded to 2 C and Sn", "eV": {"r²SCAN": -0.61, "HSE06": -0.62, "PBEsol": -0.65}, "initial-state_part_in_r²SCAN_eV": 0.34, "final-state_part_in_r²SCAN_eV": -0.95}], "in_r²SCAN": {"bader_charge_without_and_with_the_hole_e": [-1.25, -1.21], "species'_gain_of_bader_electrons_with_the_hole": 0.16, "range_of_the_like_atoms'_initial-state_shifts_from_this_one_eV": [-0.03, 0.14], "correction_for_the_hole's_images_already_included_eV": 2.31}}, {"line": "C 1s", "atom": "C3", "which_is": "C in Sn(NMe2)4, bonded to 3 H and N", "atoms_like_it_with_itself": 8, "bond_lengths_ang": {"H": [1.09, 1.1, 1.1], "N": [1.46]}, "height_over_the_clean_face's_outermost_heavy_atom_ang": 3.2, "binding_energy_eV": {"r²SCAN": 290.18, "HSE06": 290.2, "PBEsol": 290.14}, "shifts": [{"from": "free Sn(NMe2)4's C bonded to 3 H and N", "eV": {"r²SCAN": -0.78, "HSE06": -0.78, "PBEsol": -0.81}, "initial-state_part_in_r²SCAN_eV": 0.16, "final-state_part_in_r²SCAN_eV": -0.94}], "in_r²SCAN": {"bader_charge_without_and_with_the_hole_e": [0.37, -0.78], "species'_gain_of_bader_electrons_with_the_hole": 0.13, "range_of_the_like_atoms'_initial-state_shifts_from_this_one_eV": [-0.27, 0.15], "correction_for_the_hole's_images_already_included_eV": 2.34}}, {"line": "N 1s", "atom": "N4", "which_is": "N in Sn(NMe2)4, bonded to 2 C and Sn", "atoms_like_it_with_itself": 1, "bond_lengths_ang": {"C": [1.44, 1.44], "Sn": [2.11]}, "height_over_the_clean_face's_outermost_heavy_atom_ang": 4.7, "binding_energy_eV": {"r²SCAN": 402.15, "HSE06": 402.18, "PBEsol": 402.3}, "shifts": [{"from": "free Sn(NMe2)4's N bonded to 2 C and Sn", "eV": {"r²SCAN": -1.23, "HSE06": -1.26, "PBEsol": -1.25}, "initial-state_part_in_r²SCAN_eV": -0.52, "final-state_part_in_r²SCAN_eV": -0.71}], "in_r²SCAN": {"bader_charge_without_and_with_the_hole_e": [-1.3, -1.2], "species'_gain_of_bader_electrons_with_the_hole": 0.13, "correction_for_the_hole's_images_already_included_eV": 2.5}}, {"line": "Mg 2p3/2", "atom": "Mg5", "which_is": "surface Mg bonded to 5 O, and to N of the species", "atoms_like_it_with_itself": 3, "bond_lengths_ang": {"O": [2.07, 2.11, 2.14, 2.18, 2.26], "species N": [2.27]}, "height_over_the_clean_face's_outermost_heavy_atom_ang": 0.2, "binding_energy_eV": {"r²SCAN": 53.5, "HSE06": 53.56, "PBEsol": 53.34}, "shifts": [{"from": "the substrate's own line", "eV": {"r²SCAN": 0.36, "HSE06": 0.42, "PBEsol": 0.33}, "initial-state_part_in_r²SCAN_eV": 0.29, "final-state_part_in_r²SCAN_eV": 0.07}], "in_r²SCAN": {"bader_charge_without_and_with_the_hole_e": [1.68, 2.26], "correction_for_the_hole's_images_already_included_eV": 2.09}}, {"line": "O 1s", "atom": "O6", "which_is": "surface O bonded to 4 Mg, and to Sn of the species", "atoms_like_it_with_itself": 1, "bond_lengths_ang": {"Mg": [2.18, 2.18, 2.2, 2.24], "species Sn": [2.25]}, "height_over_the_clean_face's_outermost_heavy_atom_ang": 0.4, "binding_energy_eV": {"r²SCAN": 534.11, "HSE06": 533.97, "PBEsol": 534.23}, "shifts": [{"from": "the substrate's own line", "eV": {"r²SCAN": 0.24, "HSE06": 0.28, "PBEsol": 0.19}, "initial-state_part_in_r²SCAN_eV": 0.91, "final-state_part_in_r²SCAN_eV": -0.67}], "in_r²SCAN": {"bader_charge_without_and_with_the_hole_e": [-1.56, -0.93], "correction_for_the_hole's_images_already_included_eV": 2.14}}], "agreement_of_the_functionals": {"shifts_whose_sign_they_agree_on": 6, "shifts_whose_sign_they_disagree_on": 0, "their_mean_span": "0.06 eV, or 9% of the shifts' mean size"}, "clean_face's_top_atoms'_binding_energies_in_r²SCAN_eV": ["O bonded to 5 Mg, 0.0 Å deep: 533.71", "Mg bonded to 5 O, 0.0 Å deep: 53.87"], "structure": {"about": "In Å, with z along the outward normal. The atoms with lines are numbered, and the rest of the species and the slab's nearest atoms follow.", "cell_ang": [[11.866, 0.0, 0.0], [0.0, 11.866, 0.0], [0.0, 0.0, 21.0]], "atoms": ["Sn1 0.00 0.00 0.00", "N2 -1.96 0.87 -0.21", "C3 -2.17 2.07 0.60", "N4 -0.02 -0.15 2.10", "Mg5 -1.86 1.21 -2.46", "O6 -0.31 -0.30 -2.21", "C -2.97 -0.10 0.22", "H -3.97 0.23 -0.10", "H -2.99 -0.21 1.31", "H -2.81 -1.08 -0.23", "H -1.94 1.91 1.66", "H -3.23 2.36 0.53", "H -1.58 2.91 0.24", "C 0.60 0.83 2.96", "C -1.00 -0.90 2.84", "H 1.38 1.38 2.44", "H 1.07 0.35 3.83", "H -0.12 1.57 3.36", "H -1.78 -0.25 3.29", "H -1.52 -1.63 2.21", "H -0.54 -1.45 3.67", "C 2.81 1.20 0.12", "N 1.44 1.49 -0.31", "C 1.10 2.85 0.11", "H 2.94 1.08 1.20", "H 3.17 0.30 -0.38", "H 3.45 2.04 -0.19", "H 1.91 3.52 -0.22", "H 1.00 2.99 1.19", "H 0.19 3.17 -0.39", "C 0.01 -2.96 0.26", "N 0.93 -1.92 -0.23", "C 2.18 -2.10 0.51", "H -0.99 -2.84 -0.15", "H -0.05 -2.95 1.36", "H 0.36 -3.95 -0.05", "H 2.98 -1.51 0.07", "H 2.48 -3.15 0.44", "H 2.08 -1.84 1.57", "O -3.31 2.69 -2.63", "O -3.30 -0.32 -2.69", "O -0.33 2.69 -2.63", "Mg 1.20 -1.84 -2.46", "Mg -1.83 -1.81 -2.68", "Mg 1.25 1.27 -2.56", "O -1.78 1.17 -4.71", "O 2.67 -0.30 -2.62", "Mg -0.30 -0.28 -4.79", "O -0.34 -3.28 -2.68", "Mg 1.17 4.17 -2.69", "Mg 4.15 1.20 -2.69", "O 2.69 2.72 -2.69", "Mg 1.17 -4.75 -2.69", "Mg -4.77 1.19 -2.69", "Mg -1.80 4.16 -2.68", "Mg 4.14 -1.78 -2.68", "Mg -3.27 2.66 -4.74", "Mg -3.27 -0.28 -4.74", "O 2.67 -3.29 -2.63", "Mg -0.32 2.65 -4.71", "Mg -4.77 -1.78 -2.69", "O 1.15 -1.76 -4.71", "O 1.15 1.17 -4.70"]}, "run_times": ["the ground state of a slab in VASP, in PBEsol and then r²SCAN and then HSE06, with its answer to a field (133 atoms): 694 s on 16 vCPUs (Intel Xeon).", "a core hole of a slab in VASP, in PBEsol and then r²SCAN and then HSE06, 6 runs (133 atoms): 395 to 893 s each on 16 vCPUs (AMD EPYC, Intel Xeon)."]}